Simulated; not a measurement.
{"formula": "Ba2PdNbO6", "space_group": "Fm-3m", "property": "orbital make-up of the electronic states", "method": {"name": "r²SCAN, with Löwdin's projections of the states", "program": "our DFT code", "known_error": "In our tests on 61 crystals, our DFT code and VASP agreed within 0.05 eV on a centre and 1 point on a share nine times in ten, but another choice of orbitals often changes a share by 10 to 60% of itself, and typically moves a centre by 0.1 eV, or by 0.3 for an early metal's d and 0.7 for a metal's p."}, "notes": ["Our DFT code projects the states on free atoms' orbitals, made orthogonal by Löwdin's method, and our own script averages over energy, so counts and shares are approximate.", "A shell's centre is the mean energy of the middle 80% of its filled states, over all its element's atoms, and its marks are the means around their 10% and 90% points. Its count includes its share of the bonds, so a formally empty shell has one too.", "What a shell has below the lowest energy that is counted, as in the 2s bands of N, O and F, is left out, so its count can be short.", "Energies are from the Fermi level, and states are counted down to −12 eV, or −17 for Ba 5p. A shell may have gaps between its marks, so its centre is a mean and needn't be a level. Weight in a distant band can pull a mark far out, and the centre too.", "Densities of states are of both spins, and are converged to about 5%, except beside narrow peaks and in dips. Those at the Fermi level are averaged over about 0.1 eV, so beside a steep edge they take in its tail.", "The rest of the states lies in shells that aren't named, such as most elements' outer s, or in no orbital, as between the atoms. Most metals' empty p shells aren't projected on, so their neighbours' counts and shares take in part of that weight.", "The empty d shell of Ba is projected on for the shares, and not for the counts.", "The d shell of Ba is wide enough to take in part of the neighbours' states, so its weight at the Fermi level can be too high.", "These states are calculated without spin–orbit coupling, which would split Ba 5p.", "The remaining notes are on the crystal's structure and ground state.", "Without a U, r²SCAN can turn an insulating oxide or halide with moments into a metal.", "r²SCAN can give a metal moments that are too large, or that the real one lacks, and can choose the wrong order."], "caution": "The crystal's structure or ground state is in some doubt; see the notes after the results.", "values": {"filled_shells": {"Ba 5p": {"electrons_per_atom": 5.9, "centre_eV": -11.86, "lower_mark_eV": -12.2, "upper_mark_eV": -10.4}, "Pd 4d": {"electrons_per_atom": 8.1, "centre_eV": -3.9, "lower_mark_eV": -6.3, "upper_mark_eV": -1.2}, "Nb 4d": {"electrons_per_atom": 2.6, "centre_eV": -4.94, "lower_mark_eV": -6.6, "upper_mark_eV": -3.0}, "O 2p": {"electrons_per_atom": 5.0, "centre_eV": -3.57, "lower_mark_eV": -6.0, "upper_mark_eV": -1.7}}, "states_at_the_fermi_level_per_eV_per_atom": 0.13, "mean_states_per_eV_per_atom_in_ranges_from_the_fermi_level": {"−1.5 to 0 eV": 0.2, "−0.3 to 0 eV": 0.14, "0 to 0.3 eV": 0.17, "0 to 1.5 eV": 0.19}, "shares_at_the_fermi_level_percent": {"O 2p": 45, "Pd 4d": 42, "Nb 4d": 5, "the rest": 8}, "states_at_the_fermi_level_per_eV_per_atom_of_its_element": {"Ba 5d": 0.002, "Pd 4d": 0.54, "Nb 4d": 0.059, "O 2p": 0.094}}, "structure": {"cell": {"a": 8.189}, "sites": [["Ba", "8c", 0.25, 0.25, 0.25], ["Pd", "4a", 0, 0, 0], ["Nb", "4b", 0.5, 0.5, 0.5], ["O", "24e", 0.2576, 0, 0]], "relaxed_in": "r²SCAN", "starting_structure": "a calculated one from the Alexandria database"}, "ground_state": {"method": "r²SCAN", "program": "our DFT code", "energy_above_hull_meV_per_atom": 45, "magnetic_order": "antiferromagnetic"}, "notes_on_the_results": {"notes": ["Within 1.5 eV of the Fermi level the density of states, per eV and atom and averaged over about 0.1 eV, is highest (0.75) at −1.45 eV. Within 1.5 eV of the Fermi level it is lowest (0.009) at −1.00 eV.", "The remaining notes are on the crystal's structure and ground state.", "The Pd ions lie on a symmetry axis and, by a rough count from the net moment, may have their d level partly filled, and no run started from a Jahn–Teller distortion that alternates from ion to ion. So r²SCAN could have missed a gap that needs such a distortion, or an order of the orbitals or charges."]}, "run_times": {"this_property": ["Our DFT code, r²SCAN single point with density of states, 2 runs (20 atoms, 180 k-points, 1,152-point k-mesh for the density of states, spin-polarised): 86 to 98 s each on 16 vCPUs (Intel Xeon).", "Of these, the runs added for the analysis of the shells (methods run: r²SCAN) used 26 vCPU-minutes.", "Of these, the runs added for the analysis of the Fermi level (methods run: r²SCAN) used 23 vCPU-minutes.", "A calculation may also rest on runs that weren't added for it."]}}